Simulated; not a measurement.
{"material": "amorphous Y₀.₉Si₀.₁O₁.₅₅ on monolayer MoS₂", "family": "amorphous insulators on monolayer channels", "design": {"channel": "MoS2", "host": "Y", "guest": "Si", "share": 0.1, "nitrogen": 0}, "what": "one periodic stack of amorphous Y₀.₉Si₀.₁O₁.₅₅ and monolayer MoS₂, with two interfaces", "formula": "Mo12Y38H8O69S24Si4", "method": "A stack is periodic, with one perfect trigonal prismatic sheet of 12 formula units between the two faces of a film of the insulator. The film was melted and quenched alone by the learned potential PET-MAD, with every mass set to 25 u, and four hydrogens on each face, which extra anions balance (two H₂O in an oxide). Restraints kept it within 21 Å, the anions apart, and each hydrogen on an anion near its face. That potential, with D3's dispersion, laid the sheet on the film and set the stack's height. Then r²SCAN+rVV10 relaxed its atoms for up to about eight steps at Γ, and r²SCAN at one other k-point lined up the sheet and the film's middle by the potentials at their atoms. The insulator's edges are medians over 6 cells of the glass alone, which PET-MAD quenched and r²SCAN relaxed. They are from PBE0 with 1/ε∞ of exact exchange, in one snapshot of PET-MAD's zero-point and 300 K vibrations. The sheet is cut from the 2H crystal, as r²SCAN+rVV10 relaxes that. Its edges are the free sheet's in HSE06, each moved as spin–orbit coupling moves r²SCAN's. The code is our DFT code, but for the crystal, the spin–orbit shifts and the glass's ε∞, which are VASP's.", "check_against_measurements": {"summary": "This method failed its check, against 20 barriers for holes by photoemission on MoS₂ and WS₂ of one or more layers. A change of insulator was 1.31 eV off (root mean square), where 0.5 was allowed and predicting no change gives 1.28. The values were 1.0 eV off, and the worst, one each of TiO₂ and ZnO, 2.5 eV. Three changes of channel on silica were 0.95 eV off, against 0.57. Six conduction edges by internal photoemission were from 0.4 eV too low to 1.4 eV too high. These figures are from before hydrogen was tethered to the anions in the melt. The channel's gap, which the barrier for electrons subtracts, is unchecked, as are the density, the permittivity and the bonds.", "properties": {}}, "caveats": ["The barriers rest on the dipoles of the film's faces, which the potential and the assumed amount of hydrogen set, and the standard errors leave that out. The potential feels no long-range field, and nothing keeps a film unpolarised. So a stack's barriers are for the film's middle, between faces whose own can differ by 2 eV. An insulator that is grown on a sheet may meet it quite differently, and its screening of the sheet's gap isn't included.", "A stack has a gap if r²SCAN gives it over 0.3 eV at its one k-point. The others are averaged in, and the mean is unsound if they are the majority.", "By our own rule, a cell is partly crystallised if its cations' strongest Bragg peak is over half a perfect crystal's. Glassy ones have 0.15 to 0.4 of it, and some lie between.", "The hybrid's gaps of these glasses can miss those of real films by about 2 eV either way. Silica's is 9.9 eV against a measured 8.9 (Afanas'ev and Stesmans, 2000).", "The quick quench leaves defects in some films, such as molecules of water, or silicon with under four anions."], "this_stack": {"electron_barrier_ev": 3.889, "hole_barrier_ev": 0.04, "r2scan_gap_at_one_k_point_ev": 0.812}, "mean_of_all_stacks": {"electron_barrier_ev": 3.695, "hole_barrier_ev": 0.24, "percent_with_a_gap": 100.0}, "partly_crystallised": false, "strongest_bragg_peak_of_the_cations": 0.322, "closest_pair_across_without_hydrogen": {"atoms": "S–O", "angstrom": 2.93}, "hydrogens_on_no_anion": 0, "oxygens_with_two_or_more_hydrogens": 0, "silicons_with_under_four_anions": 0, "quench_ps": 14.4, "structure_from_learned_potential": {"lattice_angstrom": [[11.0, 0.0, 0.0], [-5.5, 9.526, 0.0], [0.0, 0.0, 23.296]], "sites_fractional": [["Mo", 0.1723, 0.6674, 0.0645], ["S", 0.8397, 0.3379, 0.9969], ["S", 0.8386, 0.3321, 0.1294], ["Mo", 0.3377, 0.0014, 0.0632], ["S", 0.0047, 0.6659, 0.9985], ["S", 0.0058, 0.6693, 0.1309], ["Mo", 0.172, 0.1655, 0.0611], ["S", 0.8389, 0.8318, 0.9959], ["S", 0.8389, 0.8364, 0.1296], ["Mo", 0.3403, 0.5008, 0.0627], ["S", 0.0062, 0.1675, 0.994], ["S", 0.0064, 0.1648, 0.1275], ["Mo", 0.5081, 0.8353, 0.0627], ["S", 0.1725, 0.5022, 0.9968], ["S", 0.1713, 0.499, 0.1297], ["Mo", 0.506, 0.3332, 0.0629], ["S", 0.1713, 0.9983, 0.9954], ["S", 0.1709, 0.0019, 0.1297], ["Mo", 0.6728, 0.6681, 0.0632], ["S", 0.3412, 0.3347, 0.9955], ["S", 0.3375, 0.3303, 0.1281], ["Mo", 0.8396, 0.0004, 0.0611], ["S", 0.5068, 0.6677, 0.9957], ["S", 0.5073, 0.6703, 0.1293], ["Mo", 0.672, 0.1669, 0.062], ["S", 0.3396, 0.8349, 0.998], ["S", 0.341, 0.8354, 0.1301], ["Mo", 0.8377, 0.501, 0.0649], ["S", 0.5048, 0.1673, 0.9959], ["S", 0.5058, 0.1663, 0.1292], ["Mo", 0.0052, 0.835, 0.0634], ["S", 0.6728, 0.5007, 0.9971], ["S", 0.6695, 0.5006, 0.131], ["Mo", 0.0058, 0.3325, 0.0624], ["S", 0.6721, 0.0007, 0.9948], ["S", 0.6755, 0.003, 0.1281], ["O", 0.024, 0.5581, 0.7897], ["O", 0.4739, 0.5086, 0.783], ["Y", 0.4431, 0.8079, 0.5401], ["O", 0.9478, 0.8895, 0.2851], ["Y", 0.0655, 0.2186, 0.4271], ["Y", 0.7522, 0.0784, 0.5949], ["Y", 0.5418, 0.2396, 0.5165], ["O", 0.6139, 0.4409, 0.3477], ["O", 0.2666, 0.3833, 0.3932], ["O", 0.4673, 0.3746, 0.4709], ["O", 0.6002, 0.9197, 0.2493], ["O", 0.9978, 0.2101, 0.6035], ["Si", 0.9819, 0.4461, 0.7358], ["Y", 0.4336, 0.3965, 0.6168], ["O", 0.3196, 0.2558, 0.2971], ["Y", 0.6469, 0.4768, 0.7582], ["O", 0.6746, 0.9828, 0.7853], ["O", 0.5276, 0.2516, 0.7781], ["O", 0.6265, 0.6398, 0.2756], ["Y", 0.1817, 0.3644, 0.302], ["O", 0.616, 0.5116, 0.672], ["Y", 0.3558, 0.5133, 0.4723], ["O", 0.3251, 0.1982, 0.5702], ["O", 0.2525, 0.378, 0.6732], ["O", 0.8867, 0.6645, 0.6444], ["O", 0.3243, 0.7145, 0.4582], ["O", 0.1408, 0.914, 0.5489], ["Y", 0.7492, 0.8633, 0.4666], ["Si", 0.6435, 0.9749, 0.3761], ["Y", 0.2575, 0.4474, 0.7649], ["O", 0.1647, 0.835, 0.3858], ["Y", 0.6992, 0.5566, 0.472], ["O", 0.1963, 0.0871, 0.4157], ["O", 0.8172, 0.3914, 0.7195], ["O", 0.8456, 0.2629, 0.8641], ["O", 0.2533, 0.6881, 0.5909], ["Y", 0.0818, 0.0718, 0.5664], ["O", 0.1257, 0.3982, 0.8584], ["O", 0.7239, 0.1187, 0.3378], ["Y", 0.5131, 0.0487, 0.2825], ["O", 0.0321, 0.144, 0.3376], ["O", 0.387, 0.9585, 0.7453], ["O", 0.9147, 0.5557, 0.335], ["Y", 0.2212, 0.7776, 0.7986], ["O", 0.4779, 0.1268, 0.3685], ["Y", 0.3757, 0.9318, 0.4251], ["O", 0.3543, 0.6854, 0.7698], ["O", 0.4808, 0.8838, 0.3521], ["Y", 0.2972, 0.1177, 0.762], ["Y", 0.338, 0.0256, 0.6146], ["Y", 0.5222, 0.4161, 0.2613], ["O", 0.3625, 0.4944, 0.2389], ["Y", 0.7584, 0.3418, 0.3601], ["O", 0.5389, 0.2142, 0.6512], ["O", 0.858, 0.6165, 0.8743], ["O", 0.9099, 0.0055, 0.7518], ["O", 0.1812, 0.6994, 0.8854], ["Y", 0.1094, 0.6074, 0.3834], ["O", 0.7209, 0.8865, 0.3603], ["O", 0.1305, 0.9091, 0.7883], ["Y", 0.1555, 0.451, 0.5982], ["Y", 0.9702, 0.5003, 0.8793], ["O", 0.9757, 0.2531, 0.2489], ["Y", 0.8478, 0.0231, 0.2828], ["O", 0.1908, 0.0792, 0.6794], ["O", 0.2498, 0.5883, 0.3207], ["Si", 0.7541, 0.9677, 0.7286], ["O", 0.8347, 0.7469, 0.5283], ["O", 0.4938, 0.9364, 0.6275], ["Y", 0.049, 0.1724, 0.6893], ["Y", 0.5976, 0.1315, 0.7283], ["O", 0.6582, 0.8104, 0.7036], ["Y", 0.9978, 0.8456, 0.7052], ["O", 0.7304, 0.243, 0.5562], ["O", 0.6851, 0.7329, 0.8716], ["Y", 0.0409, 0.8527, 0.4605], ["Y", 0.9725, 0.161, 0.8286], ["O", 0.9213, 0.9401, 0.6369], ["O", 0.1148, 0.5281, 0.6924], ["O", 0.8042, 0.7076, 0.7791], ["Y", 0.48, 0.7146, 0.2906], ["O", 0.6435, 0.2852, 0.2581], ["O", 0.4245, 0.0034, 0.5174], ["Y", 0.5721, 0.7321, 0.7957], ["Y", 0.7368, 0.7312, 0.6105], ["O", 0.0014, 0.6265, 0.4799], ["Si", 0.8266, 0.7374, 0.8498], ["O", 0.7148, 0.3595, 0.4514], ["O", 0.9672, 0.3662, 0.404], ["O", 0.2889, 0.9663, 0.2615], ["O", 0.1723, 0.2164, 0.7866], ["O", 0.9548, 0.905, 0.8609], ["O", 0.9984, 0.3096, 0.7551], ["O", 0.67, 0.8739, 0.5564], ["O", 0.9634, 0.4732, 0.5862], ["O", 0.1217, 0.3763, 0.504], ["O", 0.6387, 0.4552, 0.5615], ["O", 0.7766, 0.0967, 0.6872], ["Y", 0.3358, 0.7657, 0.6785], ["O", 0.8435, 0.7492, 0.4145], ["Y", 0.812, 0.6841, 0.3271], ["O", 0.9697, 0.0341, 0.4858], ["Y", 0.4035, 0.2794, 0.3891], ["O", 0.5725, 0.6603, 0.4615], ["Y", 0.9164, 0.399, 0.4955], ["Y", 0.7553, 0.4172, 0.6273], ["O", 0.6356, 0.9896, 0.4444], ["O", 0.1758, 0.8241, 0.6656], ["O", 0.393, 0.5455, 0.5697], ["Y", 0.1533, 0.0165, 0.324], ["Y", 0.0547, 0.7002, 0.5824], ["H", 0.9535, 0.2919, 0.2164], ["H", 0.2353, 0.8993, 0.2322], ["H", 0.7079, 0.3045, 0.2267], ["H", 0.3337, 0.4942, 0.2], ["H", 0.229, 0.7441, 0.9205], ["H", 0.0352, 0.9173, 0.8357], ["H", 0.7459, 0.205, 0.8693], ["H", 0.1891, 0.4148, 0.8898]]}, "structure_after_r2scan": {"lattice_angstrom": [[11.0, 0.0, 0.0], [-5.5, 9.526, 0.0], [0.0, 0.0, 23.296]], "sites_fractional": [["Mo", 0.188, 0.6412, 0.0631], ["S", 0.8555, 0.31, 0.9962], ["S", 0.8535, 0.3061, 0.1295], ["Mo", 0.3536, 0.9736, 0.062], ["S", 0.0199, 0.6385, 0.9963], ["S", 0.0215, 0.6431, 0.1301], ["Mo", 0.1882, 0.1402, 0.0608], ["S", 0.8535, 0.8057, 0.9943], ["S", 0.8547, 0.809, 0.1288], ["Mo", 0.356, 0.4751, 0.0628], ["S", 0.0219, 0.1424, 0.9935], ["S", 0.0215, 0.1383, 0.1277], ["Mo", 0.5227, 0.8082, 0.0621], ["S", 0.1893, 0.4752, 0.9962], ["S", 0.1867, 0.4735, 0.1293], ["Mo", 0.5215, 0.3068, 0.0624], ["S", 0.1876, 0.9731, 0.9938], ["S", 0.1865, 0.9743, 0.1285], ["Mo", 0.6879, 0.6415, 0.062], ["S", 0.3567, 0.3092, 0.995], ["S", 0.354, 0.3053, 0.129], ["Mo", 0.8547, 0.9738, 0.0602], ["S", 0.5211, 0.6405, 0.995], ["S", 0.5234, 0.6438, 0.1294], ["Mo", 0.6878, 0.14, 0.0618], ["S", 0.3549, 0.807, 0.996], ["S", 0.3559, 0.8084, 0.1297], ["Mo", 0.8537, 0.4745, 0.0637], ["S", 0.5209, 0.1405, 0.995], ["S", 0.5202, 0.138, 0.1292], ["Mo", 0.0205, 0.8078, 0.0616], ["S", 0.688, 0.4739, 0.9956], ["S", 0.686, 0.4749, 0.1302], ["Mo", 0.0213, 0.3069, 0.0623], ["S", 0.6874, 0.9741, 0.9937], ["S", 0.6906, 0.9747, 0.1283], ["O", 0.0069, 0.5693, 0.7823], ["O", 0.4729, 0.5349, 0.7888], ["Y", 0.4415, 0.8262, 0.5333], ["O", 0.9449, 0.8872, 0.2837], ["Y", 0.0454, 0.2277, 0.4298], ["Y", 0.7535, 0.0824, 0.5988], ["Y", 0.5367, 0.2448, 0.5242], ["O", 0.6092, 0.446, 0.3541], ["O", 0.254, 0.3681, 0.397], ["O", 0.4604, 0.377, 0.4747], ["O", 0.5851, 0.9095, 0.2461], ["O", 0.9988, 0.2213, 0.6027], ["Si", 0.9655, 0.4513, 0.7309], ["Y", 0.4256, 0.4011, 0.6163], ["O", 0.3162, 0.2491, 0.302], ["Y", 0.6395, 0.5069, 0.7536], ["O", 0.7129, 0.0145, 0.8022], ["O", 0.519, 0.282, 0.7654], ["O", 0.6285, 0.6372, 0.2742], ["Y", 0.1816, 0.3554, 0.3049], ["O", 0.6057, 0.5446, 0.6684], ["Y", 0.3491, 0.5161, 0.4715], ["O", 0.3017, 0.1961, 0.5703], ["O", 0.2518, 0.3956, 0.6748], ["O", 0.8847, 0.6774, 0.6512], ["O", 0.3142, 0.7243, 0.4585], ["O", 0.1274, 0.9007, 0.5601], ["Y", 0.7467, 0.8663, 0.4635], ["Si", 0.6288, 0.97, 0.3746], ["Y", 0.2547, 0.4631, 0.7672], ["O", 0.1439, 0.82, 0.3766], ["Y", 0.689, 0.5546, 0.4663], ["O", 0.2273, 0.0608, 0.4208], ["O", 0.7996, 0.3929, 0.7146], ["O", 0.8424, 0.2842, 0.8649], ["O", 0.2862, 0.7189, 0.6014], ["Y", 0.0658, 0.0657, 0.5666], ["O", 0.1214, 0.4178, 0.8582], ["O", 0.7174, 0.1118, 0.3353], ["Y", 0.509, 0.0462, 0.2791], ["O", 0.0279, 0.1328, 0.3432], ["O", 0.4049, 0.9867, 0.7471], ["O", 0.8989, 0.5373, 0.3284], ["Y", 0.2103, 0.7942, 0.7837], ["O", 0.4893, 0.1373, 0.3644], ["Y", 0.3579, 0.9445, 0.4207], ["O", 0.3489, 0.6991, 0.7695], ["O", 0.4667, 0.8844, 0.3502], ["Y", 0.2916, 0.1364, 0.7641], ["Y", 0.3228, 0.035, 0.6173], ["Y", 0.5201, 0.4125, 0.2669], ["O", 0.3626, 0.4849, 0.2407], ["Y", 0.7395, 0.3281, 0.3627], ["O", 0.5258, 0.2483, 0.6374], ["O", 0.8662, 0.6464, 0.8773], ["O", 0.9094, 0.0159, 0.7484], ["O", 0.1843, 0.7168, 0.876], ["Y", 0.093, 0.6002, 0.3789], ["O", 0.6975, 0.8735, 0.3571], ["O", 0.1253, 0.9312, 0.7915], ["Y", 0.1556, 0.4618, 0.5966], ["Y", 0.9707, 0.5222, 0.8722], ["O", 0.9827, 0.2403, 0.248], ["Y", 0.8466, 0.0183, 0.2864], ["O", 0.1793, 0.0841, 0.6803], ["O", 0.2482, 0.5781, 0.3222], ["Si", 0.7516, 0.9919, 0.737], ["O", 0.8318, 0.7544, 0.522], ["O", 0.5177, 0.9943, 0.6325], ["Y", 0.0486, 0.192, 0.6897], ["Y", 0.5924, 0.1658, 0.7129], ["O", 0.6238, 0.8413, 0.7149], ["Y", 0.9827, 0.8645, 0.7105], ["O", 0.7338, 0.2536, 0.5615], ["O", 0.6828, 0.7498, 0.8801], ["Y", 0.0302, 0.8313, 0.4645], ["Y", 0.9587, 0.1712, 0.8286], ["O", 0.8997, 0.9449, 0.6354], ["O", 0.0798, 0.5273, 0.681], ["O", 0.7941, 0.7322, 0.7836], ["Y", 0.4805, 0.7123, 0.2938], ["O", 0.6369, 0.2846, 0.2575], ["O", 0.4167, 0.0117, 0.5154], ["Y", 0.5622, 0.7547, 0.8068], ["Y", 0.7331, 0.7319, 0.6031], ["O", 0.9773, 0.6124, 0.4621], ["Si", 0.8242, 0.761, 0.8543], ["O", 0.6968, 0.3492, 0.4541], ["O", 0.9473, 0.3542, 0.4024], ["O", 0.2835, 0.967, 0.2604], ["O", 0.1663, 0.2325, 0.7867], ["O", 0.9509, 0.9308, 0.8633], ["O", 0.9946, 0.3261, 0.7544], ["O", 0.6617, 0.8783, 0.5558], ["O", 0.968, 0.4989, 0.5787], ["O", 0.1111, 0.388, 0.5016], ["O", 0.6449, 0.4813, 0.56], ["O", 0.7737, 0.1161, 0.6929], ["Y", 0.399, 0.8092, 0.6827], ["O", 0.8422, 0.7573, 0.4111], ["Y", 0.814, 0.6802, 0.3255], ["O", 0.9686, 0.0393, 0.4836], ["Y", 0.3986, 0.2731, 0.3941], ["O", 0.5659, 0.6639, 0.4585], ["Y", 0.9065, 0.403, 0.4944], ["Y", 0.7622, 0.4396, 0.6225], ["O", 0.6292, 0.989, 0.4429], ["O", 0.1846, 0.83, 0.6855], ["O", 0.3762, 0.5384, 0.5656], ["Y", 0.1474, 0.0072, 0.3266], ["Y", 0.078, 0.7099, 0.609], ["H", 0.9565, 0.2858, 0.2194], ["H", 0.2255, 0.8741, 0.2449], ["H", 0.7181, 0.3194, 0.233], ["H", 0.3191, 0.4836, 0.2047], ["H", 0.2135, 0.7825, 0.9075], ["H", 0.0325, 0.9422, 0.8384], ["H", 0.7425, 0.2234, 0.8608], ["H", 0.1896, 0.4461, 0.8886]]}, "definitions": "The barrier for holes is the channel's valence edge less the insulator's, and that for electrons is the insulator's conduction edge less the channel's. By our own rule, the glass's valence edge passes over one filled level for every 20 anions, which in oxides usually puts it 0.2 to 0.7 eV under the highest, and with nitrogen can put it further. Its conduction edge passes over up to as many empty levels that are spread over fewer than ten atoms.", "run_times": ["r²SCAN and HSE06 on the channel in our DFT code, 2 runs (3 to 12 atoms): 8 to 30 s each on 16 vCPUs (AMD EPYC, Intel Xeon).", "melt, quench and vibrations of the glass with PET-MAD, 6 runs (102 atoms): 940 to 2,115 s each on 4 vCPUs (AMD EPYC, Intel Xeon).", "r²SCAN relaxation of the glass in our DFT code, 6 runs (102 atoms): 167 to 469 s each on 16 vCPUs (AMD EPYC, Intel Xeon).", "levels of the glass in our DFT code, once with HSE06 and twice with dielectric-dependent PBE0, 6 runs (102 atoms): 212 to 444 s each on 16 vCPUs (AMD EPYC, Intel Xeon).", "melt and quench of the film with PET-MAD, 16 runs (119 atoms): 603 to 2,166 s each on 4 vCPUs (AMD EPYC, Intel Xeon).", "relaxation of the sheet on the film with PET-MAD and D3, 16 runs (155 atoms): 311 to 675 s each on 4 vCPUs (AMD EPYC).", "r²SCAN+rVV10 relaxation of the stack in our DFT code, 16 runs (155 atoms): 56 to 250 s each on 16 vCPUs (AMD EPYC, Intel Xeon)."]}